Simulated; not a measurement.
{"formula": "CuIn3Sb2Te2", "space_group": "P-4m2", "property": "quasiparticle band gap", "method": {"name": "G₀W₀ from HSE06 with the DFT code's correction for the incomplete basis, without phonons or spin–orbit coupling", "program": "The DFT code, with the basis correction from", "known_error": "In our tests on 40 compounds of Cu, G₀W₀ from HSE06 with the basis correction and the self-energy's diagonal alone missed 27 measured band gaps by 0.2 eV on average (by 5% in the median) and by 0.9 at worst, and was too wide in 20 and too narrow in 7. It lay from 0.15 eV above to 0.96 eV above the 13 measured optical gaps, which excitons can lower, and differed from them by 14% in the median. Spin–orbit coupling was included in 1 of those tests."}, "notes": ["Spin–orbit coupling on In, Sb and Te can narrow the gap by tenths of an eV or more where their p or d states form a band edge, above all a degenerate one."], "structure": {"cell": {"a": 4.518, "c": 12.637}, "sites": [["Cu", "1a", 0, 0, 0], ["In", "1d", 0, 0, 0.5], ["In", "2f", 0.5, 0.5, 0.2373], ["Sb", "2g", 0, 0.5, 0.3683], ["Te", "2g", 0, 0.5, 0.8983]], "relaxed_in": "r²SCAN+rVV10", "starting_structure": "a calculated one, made by putting other elements into a structure from the Materials Project or the Crystallography Open Database and relaxing it with the learned potential PET-OMat"}, "values": {"band_gap_eV": 0.63, "gap_type": "direct", "valence_top_at": "Γ", "conduction_bottom_at": "Γ", "least_direct_gap_eV": 0.63, "numerical_error_eV": 0.25, "quasiparticle_weight_at_valence_top": 0.75, "quasiparticle_weight_at_conduction_bottom": 0.77, "gap_between_the_same_states_in_HSE06_eV": 0.55, "gap_between_the_same_states_with_bare_exchange_eV": 5.4, "band_gap_with_spin_orbit_eV": null}, "ground_state": {"method": "r²SCAN+rVV10", "program": "dft", "energy_above_hull_meV_per_atom": 13, "band_gap_eV": 0.13, "band_gap_with_spin_orbit_eV": 0.0, "magnetic_order": "none"}, "notes_on_the_results": {"notes": ["On 64 k-points, with the screening and the empty bands cut off at 100 eV, G₀W₀'s gap is an unconverged 0.56 eV between the final edge states. Extrapolating the mesh, from 16 and 64 points, changes that by +0.01 eV. The DFT code's own correction for the incomplete basis, taken from two further runs on that finer mesh, one without it and one with it and with the program's own choice of bands and screening cutoff, changes it by +0.06 eV. The numerical error is about ±0.25 eV, mostly from the basis. The basis's share of that error isn't measured for this crystal, but is taken as 40% of the correction, and at least 0.25 eV.", "The compact d levels of Cu converge very slowly with the basis in GW, so where they form a band edge, the gap rests on the DFT code's correction for that basis, and may be off by a few tenths of an eV.", "The gap with spin–orbit coupling isn't given as a value. The coupling leaves r²SCAN with little or no gap. Adding its shifts all the same would leave 0.48 eV, which may be far out.", "As is usual, this G₀W₀ takes only the self-energy's diagonal, and linearises the quasiparticle equation. The weights Z are from the runs without the basis correction.", "The DFT code gives the quasiparticle levels and their correction for the basis, and our own scripts extrapolate them in k-points and interpolate them onto a denser mesh of k-points."]}, "run_times": {"this_property": ["G₀W₀@HSE06 quasiparticle energies with their ground state (8 atoms, 16 k-points, 646 bands, 100 eV screening cutoff): 2.4 min on 4 vCPUs (AMD EPYC).", "G₀W₀@HSE06 quasiparticle energies with their ground state (8 atoms, 64 k-points, 646 bands, 100 eV screening cutoff): 78 s on 16 vCPUs (AMD EPYC).", "r²SCAN+rVV10 single point with band energies (8 atoms, 100 k-points, bands at 6 k-points): 10 s on 4 vCPUs (Intel Xeon 6975P-C).", "G₀W₀@HSE06 quasiparticle energies without the basis correction, with their ground state (8 atoms, 64 k-points, 646 bands, 100 eV screening cutoff): 3.8 min on 4 vCPUs (Intel Xeon).", "G₀W₀@HSE06 quasiparticle energies with the basis correction, with their ground state (8 atoms, 64 k-points, 386 bands, 100 eV screening cutoff): 3.6 min on 4 vCPUs (Intel Xeon).", "r²SCAN single point, 2 runs (8 atoms): 8 s (32 k-points) and 13 s (144 k-points) on 4 vCPUs (Intel Xeon 6975P-C).", "r²SCAN single point with band energies, 4 runs (8 atoms, 100 k-points): from 8 s (bands at 3 k-points) to 38 s (bands at 69 k-points) on 4 vCPUs, summing to 65 s.", "r²SCAN+SOC single point with band energies (8 atoms, 72 k-points, with a search for the band edges over many further k-points): 5 s on one H100 GPU.", "r²SCAN+rVV10 single point with band energies (8 atoms, 100 k-points, bands at 2 k-points): 16 s on 4 vCPUs (Intel Xeon).", "Together these used 67 vCPU-minutes and 5 s of an H100."]}}